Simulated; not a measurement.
{"formula": "CuCrSnS4", "space_group": "Imma", "property": "electric field gradients and quadrupole couplings", "method": {"name": "r²SCAN", "program": "dft", "known_error": "In our tests on 74 crystals, none a known magnet or with a U, 83 quadrupole couplings lay typically 10% from the measured ones, but small ones can be far off, and in four salts with nearly degenerate d orbitals Fe's Mössbauer splittings were mostly 1.6 to 3 times too large."}, "notes": ["The gradients are for atoms at rest. Vzz is the tensor's principal value of largest size. A coupling is the size of eQVzz/h, for the isotope's tabulated quadrupole moment Q (Stone, IAEA, INDC(NDS)-0833, 2021). A site's number counts its element's sites in the structure's order.", "Spin–orbit coupling is left out, which can move the gradients at and beside Sn. In our tests it moved some heavy elements' by next to nothing, and Bi's in Bi₂Se₃ by over half.", "The gradients are those of the magnetic state, whose order, uneven filling of the orbitals or slight distortion can give a site a gradient or an asymmetry that the structure's symmetry forbids. Where it makes a site's atoms differ, the largest is given. An NQR line leaves out the hyperfine field of that order, which would split it.", "The remaining notes are on the crystal's structure and ground state.", "r²SCAN can choose the wrong magnetic order, or give one to a crystal that really has none."], "caution": "Some of these results are doubtful; see the notes after them.", "structure": {"cell": {"a": 7.147, "b": 7.283, "c": 10.155}, "sites": [["Cu", "4e", 0, 0.25, 0.6331], ["Cr", "4c", 0.25, 0.25, 0.25], ["Sn", "4a", 0, 0, 0], ["S", "8h", 0, 0.0213, 0.25], ["S", "8i", 0.2487, 0.25, 0.4891]], "relaxed_in": "r²SCAN", "starting_structure": "a calculated one from the Materials Project"}, "values": {"sites": {"Cu": {"Vzz_1e21_V_per_m2": -0.28, "asymmetry": 0.0, "Vzz_axis": "along b", "isotope": "63Cu", "quadrupole_coupling_size_MHz": 1.47, "highest_NQR_line_MHz": 0.737}, "Cr": {"Vzz_1e21_V_per_m2": -0.38, "asymmetry": 0.96, "isotope": "53Cr", "quadrupole_coupling_size_MHz": 1.38, "highest_NQR_line_MHz": 0.79}, "Sn": {"Vzz_1e21_V_per_m2": -2.33, "asymmetry": 0.2}, "S1": {"Vzz_1e21_V_per_m2": 3.67, "asymmetry": 0.52, "isotope": "33S", "quadrupole_coupling_size_MHz": 6.17, "highest_NQR_line_MHz": 3.22}, "S2": {"Vzz_1e21_V_per_m2": -2.81, "asymmetry": 0.44, "isotope": "33S", "quadrupole_coupling_size_MHz": 4.72, "highest_NQR_line_MHz": 2.44}}}, "ground_state": {"method": "r²SCAN", "program": "dft", "energy_above_hull_meV_per_atom": 0, "magnetic_order": "antiferromagnetic"}, "notes_on_the_results": {"notes": ["By Löwdin's projections, Cu's d orbitals hold 9.77 electrons, and dxy + dx²−y² − (dxz + dyz)/2 − dz² is +0.02, with z along the axis of Vzz. These counts move charge from anions to cations, so they compare only between sites with like neighbours, and to about 0.03 electron. A positive imbalance makes Vzz more positive, but uneven p orbitals, which aren't counted, often outweigh it.", "Where the asymmetry is near 1, Vzz's sign and axis say little.", "The remaining notes are on the crystal's structure and ground state.", "Without a U, the gap in r²SCAN of a compound with moments on an open d shell can be several times too narrow."]}, "run_times": {"this_property": ["r²SCAN single point with electric field gradients (28 atoms, 72 k-points, spin-polarised): 51 s on 16 vCPUs (AMD EPYC).", "r²SCAN single point (28 atoms, 72 k-points, spin-polarised): 72 s on 16 vCPUs (AMD EPYC).", "Together these used 33 vCPU-minutes."]}}